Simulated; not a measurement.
{"formula": "ScPd7Au4", "space_group": "P-1", "property": "orbital make-up of the electronic states", "method": {"name": "r²SCAN, with Löwdin's projections of the states", "program": "our DFT code", "known_error": "In our tests on 61 crystals, our DFT code and VASP agreed within 0.05 eV on a centre and 1 point on a share nine times in ten, but another choice of orbitals often changes a share by 10 to 60% of itself, and typically moves a centre by 0.1 eV, or by 0.3 for an early metal's d and 0.7 for a metal's p."}, "notes": ["Our DFT code projects the states on free atoms' orbitals, made orthogonal by Löwdin's method, and our own script averages over energy, so counts and shares are approximate.", "A shell's centre is the mean energy of the middle 80% of its filled states, over all its element's atoms, and its marks are the means around their 10% and 90% points. Its count includes its share of the bonds, so a formally empty shell has one too.", "Energies are from the Fermi level, and states are counted down to −12 eV, or −17 for Sc 3d. A shell may have gaps between its marks, so its centre is a mean and needn't be a level. Weight in a distant band can pull a mark far out, and the centre too.", "Densities of states are of both spins, and are converged to about 5%, except beside narrow peaks and in dips. Those at the Fermi level are averaged over about 0.1 eV, so beside a steep edge they take in its tail.", "The rest of the states lies in shells that aren't named, such as most elements' outer s, or in no orbital, as between the atoms. Most metals' empty p shells aren't projected on, so their neighbours' counts and shares take in part of that weight.", "The d shell of Sc is wide enough to take in part of the neighbours' states, so its weight in the filled states and at the Fermi level can be too high.", "These states are calculated without spin–orbit coupling, which would split Au 5d."], "structure": {"cell": {"a": 4.896, "b": 5.664, "c": 7.518, "alpha": 101.7, "beta": 109.12, "gamma": 90.35}, "sites": [["Sc", "1a", 0, 0, 0], ["Pd", "1c", 0, 0.5, 0], ["Pd", "2i", 0.0019, 0.6742, 0.674], ["Pd", "2i", 0.4963, 0.0799, 0.3277], ["Pd", "2i", 0.4986, 0.2487, 0.0003], ["Au", "2i", 0.001, 0.1702, 0.6671], ["Au", "2i", 0.4989, 0.5783, 0.3306]], "relaxed_in": "r²SCAN", "starting_structure": "a calculated one from the Alexandria database"}, "values": {"filled_shells": {"Sc 3d": {"electrons_per_atom": 1.6, "centre_eV": -2.92, "lower_mark_eV": -5.1, "upper_mark_eV": -1.0}, "Pd 4d": {"electrons_per_atom": 9.4, "centre_eV": -2.4, "lower_mark_eV": -4.7, "upper_mark_eV": -0.7}, "Au 5d": {"electrons_per_atom": 9.7, "centre_eV": -4.27, "lower_mark_eV": -5.8, "upper_mark_eV": -1.7}}, "states_at_the_fermi_level_per_eV_per_atom": 0.33, "mean_states_per_eV_per_atom_in_ranges_from_the_fermi_level": {"−1.5 to 0 eV": 1.3, "−0.3 to 0 eV": 0.38, "0 to 0.3 eV": 0.3, "0 to 1.5 eV": 0.34}, "shares_at_the_fermi_level_percent": {"Pd 4d": 53, "Au 5d": 9, "Sc 3d": 4, "the rest": 35}, "states_at_the_fermi_level_per_eV_per_atom_of_its_element": {"Sc 3d": 0.16, "Pd 4d": 0.3, "Au 5d": 0.084}}, "ground_state": {"method": "r²SCAN", "program": "our DFT code", "energy_above_hull_meV_per_atom": 13, "magnetic_order": "none"}, "notes_on_the_results": {"notes": ["Within 1.5 eV of the Fermi level the density of states, per eV and atom and averaged over about 0.1 eV, is highest (1.82) at −1.45 eV. Within 1.5 eV of the Fermi level it is lowest (0.30) at +0.15 eV."]}, "run_times": {"this_property": ["Our DFT code, r²SCAN single point with density of states (12 atoms, 280 k-points, 1,680-point k-mesh for the density of states): 92 s on 16 vCPUs (AMD EPYC)."]}}